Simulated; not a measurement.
{"material": "Rh(111) on CdF₂(110) (fluorite structure)", "family": "metal films on oxides and halides", "design": {"metal": "Rh(111)", "substrate": "CdF2(110)"}, "interface": "Rh(111) on CdF₂(110) (fluorite structure)", "metal_structure": "fcc", "model": "A clean film on a clean face, at 0 K. It is strained to a common cell with at least six of its atoms to a layer, and never to a smaller one or a multiple of that, even where the two lattices match, so it usually meets the face at many different sites. The work of adhesion is the work to part them, or twice the metal's surface energy if that is less. The contact angle follows from it by the Young–Dupré equation.", "method": "r²SCAN+rVV10 with PAW at 450 eV, in the DFT code. The learned potential PET-MAD searched for the face's reconstruction and the film's placing, and DFT relaxed the lowest that it found, with the ceramic's lower half held and the film's outer layers rigid. There is no dipole correction. Each material's crystal and surface energy, and an insulator's band edges, were calculated once beforehand, and aren't among this design's timed runs.", "check_against_measurements": {"summary": "The work of adhesion was compared with published wetting, mostly read at second hand (Harding 1970, Ogino 1973, Li 1992, Gladkikh 2015, and others). Nearly all is of liquid drops, whose works were divided by 0.78, the median ratio of the liquids' measured tensions to the calculated surface energies. On 46 pairs, changes were 0.73 J/m² off, against 0.84 for predicting none, but changes of substrate alone were no better than predicting none, and Fe, Co and Ni on silica came out about 1 J/m² too low. So the least change is supported only for a change of metal. A single contact angle, fitted to all pairs, does better, at 0.60. Pairs that reacted in the laboratory were left out, though some are allowed here, such as Ti on MgO. The angle was not scored, and the height and the barrier are unchecked. Three pairs that were found later, on Y₂O₃ and BaTiO₃, were missed by 0.4 to 0.6 J/m², and leave those figures nearly as they are. Only 16 of the listed crystals were compared, so the rest are unchecked, as are films of Sb, Bi and compounds.", "properties": {"work of adhesion": {"bar": "missed, with an error in a change of 0.73 J/m² where at most 0.45 was allowed, and 73% of signs right where 80% were needed", "least_change_taken_as_resolved": "0.8 J/m²"}}, "failed": {"a work of adhesion's change between two substrates": "an error in a change of 0.68 J/m², against a bar of 0.45 and 0.60 for predicting no change"}}, "work_of_adhesion_J_per_m2": 1.19, "work_to_part_J_per_m2": 1.19, "work_to_part_before_sides_relax_J_per_m2": 1.4, "work_to_part_by_PET_MAD_J_per_m2": 0.88, "given_back_as_sides_relax_J_per_m2": {"film": 0.06, "ceramic": 0.16}, "contact_angle_degrees": 124, "metal_surface_energy_J_per_m2": 2.67, "ceramic_surface_energy_mean_of_both_faces_J_per_m2": 0.84, "first_layer_above_highest_ceramic_atom_angstrom": 2.26, "first_layer_to_nearest_ceramic_atom": {"Rh–F": {"least_angstrom": 2.25, "mean_angstrom": 2.69, "film_atoms": 16, "film_atoms_near_the_least": 7, "near_means_within_angstrom": 0.35}, "Rh–Cd": {"least_angstrom": 2.64, "mean_angstrom": 3.1, "film_atoms": 16, "film_atoms_near_the_least": 7, "near_means_within_angstrom": 0.35}}, "in_the_top_angstrom_of_a_cell_of_the_bare_face": "2 F and 1 Cd", "area_angstrom2": 101.7, "film_principal_strains": [0.022, 0.0013], "angle_as_laid_between_film_shortest_in_plane_bond_and_face_shortest_repeat_degrees": 29.5, "k_mesh": [5, 2, 1], "electron_barrier_with_HSE06_edges_eV": 1.09, "ceramic_HSE06_gap_on_its_mesh_eV": 5.28, "barrier_range_over_the_middle_atoms_eV": 0.27, "barrier_definition": "The bulk's HSE06 conduction edge, lined up on the electrostatic potential at the slab's middle atoms, less the slab's r²SCAN+rVV10 Fermi level. The range is the span of those atoms' line-ups. That span is between single sites of a thin, relaxed slab, and isn't the mean's error. In 173 test designs the innermost atoms alone moved the mean by at most about 0.25 eV.", "bulk_HSE06_and_r2SCAN_edges_seconds_on_16_CPUs": 9, "crystals": ["CdF₂ is indexed in Fm-3m, with a = 5.364 Å, as DFT relaxed it. It started from the Crystallography Open Database's entry 9009006, which PET-MAD relaxed first."], "structure_relaxed_by_PET_MAD": {"cell_angstrom": [[0.0, 5.364, 0.0], [-18.966, 0.0, 0.0], [0.0, 0.0, 27.518]], "elements": ["F", "F", "F", "F", "F", "F", "F", "F", "F", "F", "Cd", "Cd", "Cd", "Cd", "Cd", "F", "F", "F", "F", "F", "F", "F", "F", "F", "F", "Cd", "Cd", "Cd", "Cd", "Cd", "F", "F", "F", "F", "F", "F", "F", "F", "F", "F", "Cd", "Cd", "Cd", "Cd", "Cd", "F", "F", "F", "F", "F", "F", "F", "F", "F", "F", "Cd", "Cd", "Cd", "Cd", "Cd", "F", "F", "F", "F", "F", "F", "F", "F", "F", "F", "Cd", "Cd", "Cd", "Cd", "Cd", "Rh", "Rh", "Rh", "Rh", "Rh", "Rh", "Rh", "Rh", "Rh", "Rh", "Rh", "Rh", "Rh", "Rh", "Rh", "Rh", "Rh", "Rh", "Rh", "Rh", "Rh", "Rh", "Rh", "Rh", "Rh", "Rh", "Rh", "Rh", "Rh", "Rh", "Rh", "Rh", "Rh", "Rh", "Rh", "Rh", "Rh", "Rh", "Rh", "Rh", "Rh", "Rh", "Rh", "Rh", "Rh", "Rh", "Rh", "Rh", "Rh", "Rh", "Rh", "Rh", "Rh", "Rh", "Rh", "Rh", "Rh", "Rh", "Rh", "Rh", "Rh", "Rh", "Rh", "Rh"], "positions_angstrom": [[-13.277, 4.088, 5.5], [-9.483, 4.088, 5.5], [-5.69, 4.088, 5.5], [-1.897, 4.088, 5.5], [-17.07, 4.088, 5.5], [-13.277, 1.272, 5.5], [-9.484, 1.272, 5.5], [-5.691, 1.272, 5.5], [-1.898, 1.272, 5.5], [-17.07, 1.272, 5.5], [-15.174, 5.362, 5.67], [-11.38, 5.362, 5.67], [-7.587, 5.362, 5.67], [-3.794, 5.362, 5.67], [-0.001, 5.362, 5.67], [-15.173, 1.361, 7.457], [-11.38, 1.361, 7.457], [-7.587, 1.361, 7.457], [-3.794, 1.361, 7.457], [-0.0, 1.361, 7.457], [-15.173, 4.0, 7.458], [-11.38, 4.0, 7.458], [-7.587, 4.0, 7.458], [-3.794, 4.0, 7.458], [-0.0, 4.0, 7.458], [-13.277, 2.681, 7.365], [-9.483, 2.681, 7.365], [-5.69, 2.681, 7.365], [-1.897, 2.681, 7.365], [-17.07, 2.681, 7.365], [-13.276, 4.023, 9.329], [-9.483, 4.023, 9.329], [-5.69, 4.023, 9.329], [-1.897, 4.023, 9.329], [-17.07, 4.023, 9.329], [-13.276, 1.341, 9.329], [-9.483, 1.341, 9.329], [-5.69, 1.341, 9.329], [-1.897, 1.341, 9.329], [-17.07, 1.341, 9.329], [-15.173, 0.0, 9.329], [-11.38, 0.0, 9.329], [-7.586, 0.0, 9.329], [-3.793, 0.0, 9.329], [0.0, 0.0, 9.329], [-15.175, 1.374, 11.272], [-11.373, 1.39, 11.262], [-7.596, 1.348, 11.237], [-3.792, 1.297, 11.257], [0.001, 1.331, 11.236], [-15.164, 4.041, 11.255], [-11.39, 4.054, 11.254], [-7.557, 4.022, 11.242], [-3.793, 3.961, 11.286], [-0.028, 4.004, 11.235], [-13.276, 2.718, 11.201], [-9.471, 2.716, 11.209], [-5.694, 2.646, 11.199], [-1.894, 2.638, 11.201], [-17.083, 2.697, 11.207], [-13.267, 4.224, 13.188], [-9.488, 4.14, 13.141], [-5.775, 3.788, 13.279], [-1.811, 3.758, 13.283], [-17.072, 4.085, 13.145], [-13.268, 1.569, 13.256], [-9.395, 1.507, 13.25], [-5.672, 1.16, 13.141], [-1.908, 1.129, 13.152], [-17.17, 1.45, 13.232], [-15.206, 5.416, 13.064], [-11.351, 5.446, 13.058], [-7.594, 5.371, 13.059], [-3.796, 5.264, 13.076], [0.003, 5.338, 13.052], [-1.437, 6.012, 15.509], [-17.952, 4.575, 15.542], [-6.121, 5.998, 15.495], [-3.779, 4.61, 15.65], [-1.428, 8.693, 15.462], [-17.965, 7.271, 15.47], [-10.891, 5.953, 15.642], [-8.564, 4.565, 15.555], [-6.135, 8.674, 15.447], [-3.786, 7.305, 15.571], [-15.634, 5.963, 15.646], [-13.263, 4.573, 15.49], [-10.903, 8.627, 15.562], [-8.551, 7.251, 15.475], [-15.63, 8.639, 15.56], [-13.263, 7.259, 15.465], [-2.215, 7.326, 17.675], [-18.815, 5.937, 17.625], [-6.982, 7.34, 17.589], [-4.59, 5.966, 17.712], [-2.189, 4.633, 17.691], [-18.831, 8.605, 17.614], [-11.722, 7.303, 17.691], [-9.305, 5.948, 17.71], [-6.961, 4.646, 17.618], [-4.615, 8.629, 17.714], [-16.458, 7.304, 17.72], [-14.046, 5.928, 17.669], [-11.709, 4.602, 17.688], [-9.341, 8.618, 17.704], [-16.433, 4.603, 17.725], [-14.072, 8.605, 17.65], [-3.019, 8.635, 19.831], [-0.648, 7.294, 19.831], [-7.76, 8.635, 19.831], [-5.389, 7.294, 19.831], [-3.019, 5.953, 19.831], [-0.648, 4.612, 19.831], [-12.502, 8.635, 19.831], [-10.131, 7.294, 19.831], [-7.76, 5.953, 19.831], [-5.389, 4.612, 19.831], [-17.243, 8.635, 19.831], [-14.872, 7.294, 19.831], [-12.502, 5.953, 19.831], [-10.131, 4.612, 19.831], [-17.243, 5.953, 19.831], [-14.872, 4.612, 19.831], [-1.438, 5.953, 22.018], [-18.034, 4.612, 22.018], [-6.18, 5.953, 22.018], [-3.809, 4.612, 22.018], [-1.438, 8.635, 22.018], [-18.034, 7.294, 22.018], [-10.921, 5.953, 22.018], [-8.55, 4.612, 22.018], [-6.18, 8.635, 22.018], [-3.809, 7.294, 22.018], [-15.663, 5.953, 22.018], [-13.292, 4.612, 22.018], [-10.921, 8.635, 22.018], [-8.55, 7.294, 22.018], [-15.663, 8.635, 22.018], [-13.292, 7.294, 22.018]]}, "structure_relaxed_by_DFT": {"cell_angstrom": [[0.0, 5.364, 0.0], [-18.966, 0.0, 0.0], [0.0, 0.0, 27.518]], "elements": ["F", "F", "F", "F", "F", "F", "F", "F", "F", "F", "Cd", "Cd", "Cd", "Cd", "Cd", "F", "F", "F", "F", "F", "F", "F", "F", "F", "F", "Cd", "Cd", "Cd", "Cd", "Cd", "F", "F", "F", "F", "F", "F", "F", "F", "F", "F", "Cd", "Cd", "Cd", "Cd", "Cd", "F", "F", "F", "F", "F", "F", "F", "F", "F", "F", "Cd", "Cd", "Cd", "Cd", "Cd", "F", "F", "F", "F", "F", "F", "F", "F", "F", "F", "Cd", "Cd", "Cd", "Cd", "Cd", "Rh", "Rh", "Rh", "Rh", "Rh", "Rh", "Rh", "Rh", "Rh", "Rh", "Rh", "Rh", "Rh", "Rh", "Rh", "Rh", "Rh", "Rh", "Rh", "Rh", "Rh", "Rh", "Rh", "Rh", "Rh", "Rh", "Rh", "Rh", "Rh", "Rh", "Rh", "Rh", "Rh", "Rh", "Rh", "Rh", "Rh", "Rh", "Rh", "Rh", "Rh", "Rh", "Rh", "Rh", "Rh", "Rh", "Rh", "Rh", "Rh", "Rh", "Rh", "Rh", "Rh", "Rh", "Rh", "Rh", "Rh", "Rh", "Rh", "Rh", "Rh", "Rh", "Rh", "Rh"], "positions_angstrom": [[-13.277, 4.088, 5.5], [-9.483, 4.088, 5.5], [-5.69, 4.088, 5.5], [-1.897, 4.088, 5.5], [-17.07, 4.088, 5.5], [-13.277, 1.272, 5.5], [-9.484, 1.272, 5.5], [-5.691, 1.272, 5.5], [-1.898, 1.272, 5.5], [-17.07, 1.272, 5.5], [-15.174, 5.362, 5.67], [-11.38, 5.362, 5.67], [-7.587, 5.362, 5.67], [-3.794, 5.362, 5.67], [-0.001, 5.362, 5.67], [-15.173, 1.361, 7.457], [-11.38, 1.361, 7.457], [-7.587, 1.361, 7.457], [-3.794, 1.361, 7.457], [-0.0, 1.361, 7.457], [-15.173, 4.0, 7.458], [-11.38, 4.0, 7.458], [-7.587, 4.0, 7.458], [-3.794, 4.0, 7.458], [-0.0, 4.0, 7.458], [-13.277, 2.681, 7.365], [-9.483, 2.681, 7.365], [-5.69, 2.681, 7.365], [-1.897, 2.681, 7.365], [-17.07, 2.681, 7.365], [-13.276, 4.023, 9.329], [-9.483, 4.023, 9.329], [-5.69, 4.023, 9.329], [-1.897, 4.023, 9.329], [-17.07, 4.023, 9.329], [-13.276, 1.341, 9.329], [-9.483, 1.341, 9.329], [-5.69, 1.341, 9.329], [-1.897, 1.341, 9.329], [-17.07, 1.341, 9.329], [-15.173, 0.0, 9.329], [-11.38, 0.0, 9.329], [-7.586, 0.0, 9.329], [-3.793, 0.0, 9.329], [0.0, 0.0, 9.329], [-15.195, 1.397, 11.254], [-11.366, 1.395, 11.24], [-7.603, 1.325, 11.205], [-3.811, 1.299, 11.214], [0.031, 1.327, 11.189], [-15.134, 4.072, 11.224], [-11.421, 4.068, 11.21], [-7.534, 4.01, 11.189], [-3.793, 3.971, 11.27], [-0.055, 4.009, 11.195], [-13.277, 2.744, 11.268], [-9.465, 2.709, 11.237], [-5.697, 2.628, 11.256], [-1.893, 2.624, 11.255], [-17.091, 2.716, 11.246], [-13.265, 4.231, 13.184], [-9.504, 4.142, 12.983], [-5.835, 3.726, 13.266], [-1.758, 3.743, 13.272], [-17.057, 4.195, 13.001], [-13.265, 1.578, 13.232], [-9.319, 1.528, 13.243], [-5.692, 1.105, 13.091], [-1.902, 1.135, 13.019], [-17.279, 1.585, 13.266], [-15.202, 5.467, 13.069], [-11.335, 5.456, 13.052], [-7.604, 5.324, 13.052], [-3.784, 5.264, 13.075], [-0.007, 5.342, 13.048], [-1.428, 5.993, 15.526], [-17.969, 4.591, 15.546], [-6.13, 5.993, 15.506], [-3.784, 4.615, 15.637], [-1.437, 8.674, 15.464], [-17.961, 7.282, 15.46], [-10.895, 5.95, 15.627], [-8.55, 4.589, 15.57], [-6.133, 8.672, 15.453], [-3.786, 7.308, 15.558], [-15.634, 5.957, 15.637], [-13.265, 4.571, 15.488], [-10.896, 8.63, 15.547], [-8.568, 7.278, 15.486], [-15.643, 8.632, 15.557], [-13.266, 7.261, 15.469], [-2.211, 7.316, 17.677], [-18.813, 5.946, 17.643], [-6.971, 7.321, 17.615], [-4.588, 5.966, 17.708], [-2.195, 4.623, 17.689], [-18.82, 8.617, 17.627], [-11.718, 7.304, 17.686], [-9.31, 5.954, 17.708], [-6.954, 4.634, 17.641], [-4.608, 8.629, 17.697], [-16.452, 7.304, 17.708], [-14.049, 5.936, 17.669], [-11.71, 4.606, 17.687], [-9.333, 8.624, 17.7], [-16.433, 4.601, 17.721], [-14.066, 8.616, 17.658], [-3.019, 8.636, 19.812], [-0.648, 7.295, 19.812], [-7.761, 8.636, 19.812], [-5.39, 7.295, 19.812], [-3.019, 5.954, 19.812], [-0.648, 4.613, 19.812], [-12.502, 8.636, 19.812], [-10.131, 7.295, 19.812], [-7.761, 5.954, 19.812], [-5.39, 4.613, 19.812], [-17.244, 8.636, 19.812], [-14.873, 7.295, 19.812], [-12.502, 5.954, 19.812], [-10.131, 4.613, 19.812], [-17.244, 5.954, 19.812], [-14.873, 4.613, 19.812], [-1.439, 5.954, 21.999], [-18.034, 4.613, 21.999], [-6.18, 5.954, 21.999], [-3.809, 4.613, 21.999], [-1.439, 8.636, 21.999], [-18.034, 7.295, 21.999], [-10.922, 5.954, 21.999], [-8.551, 4.613, 21.999], [-6.18, 8.636, 21.999], [-3.809, 7.295, 21.999], [-15.663, 5.954, 21.999], [-13.292, 4.613, 21.999], [-10.922, 8.636, 21.999], [-8.551, 7.295, 21.999], [-15.663, 8.636, 21.999], [-13.292, 7.295, 21.999]]}, "run_times": ["search of a film's placings with PET-MAD (139 atoms): 91 s on 16 vCPUs (AMD EPYC).", "r²SCAN+rVV10 relaxation of a slab, 5 runs (64 to 139 atoms): 65 to 822 s each on 16 vCPUs (AMD EPYC).", "r²SCAN+rVV10 levels of a slab (139 atoms): 176 s on 16 vCPUs (Intel Xeon)."]}